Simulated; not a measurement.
{"formula": "Np2O2Br5", "space_group": "C2/m", "property": "Bader charges", "method": {"name": "r²SCAN+U (U = 1 eV on Np), with Bader's analysis of the density", "program": "our DFT code", "known_error": "In our tests on over 100 crystals, our DFT code's and VASP's mean charges of an element differed by 0.01 e in the median, and by about 0.3 e at most, in perchlorates, where our DFT code's match a calculation with all the electrons."}, "notes": ["A Bader charge is not an oxidation state: in a salt it's usually smaller, and in an alloy it also counts how the atoms share the space.", "Our own script averages the atoms' charges, and gives any maximum of the density on a bond between two like atoms of a non-metal or metalloid to those atoms.", "Electrons between the atoms, as in an electride, count as an atom's unless the density has a maximum there.", "The values leave out spin–orbit coupling.", "The remaining notes are on the crystal's structure and ground state.", "The ground state's moments on neptunium are the spins alone, without the orbital moments that spin–orbit coupling brings. The real moments on neptunium, and their order, may be quite different, or they may vanish.", "An order of f orbitals can distort a crystal far more here than it really does.", "r²SCAN+U can choose the wrong magnetic order, or give one to a crystal that really has none."], "caution": "The crystal's structure or ground state is in some doubt; see the notes after the results.", "structure": {"cell": {"a": 14.712, "b": 8.935, "c": 4.094, "beta": 92.78}, "sites": [["Np", "4i", 0.1988, 0, 0.9887], ["O", "4i", 0.1992, 0, 0.4906], ["Br", "2a", 0, 0, 0], ["Br", "8j", 0.1397, 0.3117, 0.9702]], "relaxed_in": "r²SCAN+U (U = 1 eV on Np)", "starting_structure": "a calculated one, made by putting other elements into a structure from the Materials Project or the Crystallography Open Database and relaxing it with the learned potential PET-OMat"}, "values": {"mean_charges_e": {"Np": 2.44, "O": -1.05, "Br": -0.56}, "mean_basin_volumes_Å3": {"Np": 17.8, "O": 16.4, "Br": 36.7}}, "ground_state": {"method": "r²SCAN+U", "program": "our DFT code", "energy_above_hull_meV_per_atom": 60, "magnetic_order": "ferromagnetic", "kind_of_order_is_decided_in_this_method": false}, "notes_on_the_results": {"notes": ["The basins leave out 6% of the cell, where the density is under 0.001 electrons per bohr³.", "The remaining notes are on the crystal's structure and ground state.", "The crystal's relaxation began in space group Cmmm with 9 atoms in the primitive cell, and didn't keep that symmetry.", "The magnetic order is undecided, since the lowest states are too close to rank with confidence.", "The crystal comes out as a metal with its U, which suits insulators: a U favours moments, and an order of charges or orbitals that would open a gap can be missed."]}, "run_times": {"this_property": ["Our DFT code, r²SCAN+U single point with Bader charges (9 atoms, 336 k-points, spin-polarised): 53 s on 16 vCPUs (Intel Xeon)."]}}